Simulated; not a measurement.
{"formula": "Na2B2O4(OH)4·6H2O", "space_group": "P-1", "property": "electronic permittivity and Born charges", "method": {"name": "HSE06 perturbation theory, with the ions held, on the structure from r²SCAN+rVV10", "program": "dft", "known_error": "In our tests of HSE06 on 19 crystals without moments, the electronic permittivity was typically 2% from the measured one, and at worst 35% too low, but no tested crystal was molecular or hydrogen-bonded."}, "notes": ["The indices and the reflectance, at normal incidence, hold well below the gap and above the vibrations, and the polarisability is by Clausius and Mossotti's relation. A single permittivity is a mean over directions, and the single index and the reflectance follow from the mean electronic permittivity. The principal indices are listed lowest first, and the birefringence is their spread.", "Tensors have x along a and y in the plane of a and b, and a Born tensor is that of the atom at its site's listed position, with a row for each direction of the field. An element's sites are numbered in the structure's order.", "The structure's stability wasn't tested in HSE06.", "The remaining notes are on the crystal's structure and ground state.", "The gap in r²SCAN+rVV10 is typically 20 to 30% too narrow, by our tests."], "structure": {"cell": {"a": 6.579, "b": 6.925, "c": 7.149, "alpha": 70.27, "beta": 79.7, "gamma": 65.02}, "sites": [["Na", "1a", 0, 0, 0], ["Na", "1d", 0.5, 0, 0], ["H", "2i", 0.009, 0.6703, 0.499], ["H", "2i", 0.0945, 0.1797, 0.2587], ["H", "2i", 0.1215, 0.5332, 0.2], ["H", "2i", 0.2453, 0.9262, 0.3313], ["H", "2i", 0.3337, 0.5916, 0.1596], ["H", "2i", 0.3342, 0.1288, 0.6463], ["H", "2i", 0.3187, 0.9005, 0.6795], ["H", "2i", 0.3178, 0.4698, 0.9212], ["B", "2i", 0.3087, 0.5089, 0.6305], ["O", "2i", 0.0642, 0.5975, 0.6321], ["O", "2i", 0.1877, 0.0509, 0.2115], ["O", "2i", 0.2017, 0.6126, 0.0975], ["O", "2i", 0.2844, 0.0163, 0.7429], ["O", "2i", 0.3672, 0.7094, 0.5354], ["O", "2i", 0.3884, 0.3647, 0.4969], ["O", "2i", 0.3962, 0.3866, 0.8241]], "relaxed_in": "r²SCAN+rVV10", "starting_structure": "a measured one from the Crystallography Open Database"}, "values": {"electronic_permittivity": 2.17, "refractive_index": 1.47, "principal_refractive_indices": [1.443, 1.459, 1.517], "birefringence": 0.074, "reflectance_below_the_gap": 0.037, "electronic_polarisability_Å3_per_formula_unit": 18.6, "electronic_permittivity_tensor": [[2.25, -0.06, -0.06], [-0.06, 2.15, 0.03], [-0.06, 0.03, 2.11]], "born_charges_e": [{"site": "Na1", "mean": 1.06, "tensor": [[1.04, -0.03, -0.03], [-0.02, 1.04, -0.01], [0, 0.01, 1.11]]}, {"site": "Na2", "mean": 1.06, "tensor": [[0.99, 0.03, -0.03], [0.01, 1.04, -0.05], [-0.01, -0.07, 1.17]]}, {"site": "H1", "mean": 0.44, "tensor": [[0.53, 0, 0.1], [-0.01, 0.47, -0.01], [0.05, 0, 0.31]]}, {"site": "H2", "mean": 0.57, "tensor": [[0.42, -0.2, -0.09], [-0.13, 0.95, 0.21], [-0.05, 0.2, 0.35]]}, {"site": "H3", "mean": 0.56, "tensor": [[0.8, 0.13, -0.34], [0.07, 0.35, -0.05], [-0.31, -0.08, 0.54]]}, {"site": "H4", "mean": 0.58, "tensor": [[0.38, -0.17, 0.22], [-0.13, 0.69, -0.46], [0.13, -0.35, 0.66]]}, {"site": "H5", "mean": 0.54, "tensor": [[0.91, 0.05, 0.15], [0.04, 0.33, 0.01], [0.17, 0.02, 0.39]]}, {"site": "H6", "mean": 0.58, "tensor": [[0.61, 0.35, -0.23], [0.27, 0.68, -0.3], [-0.15, -0.26, 0.44]]}, {"site": "H7", "mean": 0.55, "tensor": [[0.35, 0.09, 0.07], [0.17, 0.89, 0.26], [0.1, 0.22, 0.39]]}, {"site": "H8", "mean": 0.62, "tensor": [[0.36, -0.03, -0.07], [-0.03, 0.63, 0.38], [-0.06, 0.49, 0.89]]}, {"site": "B", "mean": 2.06, "tensor": [[2.1, -0.06, -0.19], [-0.01, 1.9, 0.15], [0.03, -0.19, 2.19]]}, {"site": "O1", "mean": -1.32, "tensor": [[-1.88, 0.32, 0.17], [0.29, -1.25, -0.17], [0.16, -0.08, -0.84]]}, {"site": "O2", "mean": -1.06, "tensor": [[-0.94, 0.19, -0.06], [0.13, -1.29, 0.15], [-0.03, 0.08, -0.94]]}, {"site": "O3", "mean": -1.07, "tensor": [[-1.21, -0.04, 0.1], [-0.01, -0.94, -0.18], [0.08, -0.24, -1.06]]}, {"site": "O4", "mean": -1.06, "tensor": [[-1.04, -0.18, 0.05], [-0.21, -1.24, 0.1], [-0.01, 0.06, -0.89]]}, {"site": "O5", "mean": -0.92, "tensor": [[-0.66, -0.24, 0.02], [-0.18, -1.2, 0.11], [0.08, 0.23, -0.91]]}, {"site": "O6", "mean": -0.82, "tensor": [[-0.61, -0.18, 0.2], [-0.26, -1.01, -0.09], [0.05, -0.02, -0.84]]}, {"site": "O7", "mean": -1.32, "tensor": [[-1.16, -0.02, -0.09], [0, -1.0, -0.09], [-0.23, -0.06, -1.81]]}]}, "ground_state": {"method": "r²SCAN+rVV10", "program": "dft", "energy_above_hull_meV_per_atom": 40, "magnetic_order": "none"}, "notes_on_the_results": {"notes": ["Light that passes straight through the layers has indices of 1.444 and 1.502, which differ by 0.057.", "The remaining notes are on the crystal's structure and ground state.", "Its volume ends 6% smaller than in the measured structure from which it began. The calculation leaves out thermal and zero-point expansion."]}, "run_times": {"this_property": ["HSE06 single point (34 atoms, 12 k-points): 21 s on 16 vCPUs (Intel Xeon).", "HSE06 DFPT permittivity and Born charges with their ground state (34 atoms, 12 k-points, further k-points of its own for the field's response): 43 s on 16 vCPUs (AMD EPYC).", "Together these used 17 vCPU-minutes."]}}